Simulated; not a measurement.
{"formula": "ZnAs2", "space_group": "P4_32_12", "property": "point defect", "of": {"defect": "interstitial H"}, "method": {"name": "r²SCAN supercell at one k-point, searched from several starting structures in PBEsol, corrected for its size, and set against HSE06's band edges", "program": "VASP 6.6.1, with our DFT code for the band edges and the permittivity, and pydefect 0.10.1 for the correction", "known_error": "Hydrogen's levels were 0.07 eV from measured ones on average in eight semiconductors; formation energies were 0.5 eV off for Schottky and Frenkel pairs, nearly all in halides, and a like calculation of neutral oxygen vacancies was 0.8 eV off."}, "notes": ["Charges from +1 to −1 were calculated, in a supercell of 96 atoms whose images lie 10.8 Å apart. There, at one mean-value k-point, away from Γ, VASP relaxed 14 defect structures with PBEsol, and then, with r²SCAN, the best at each charge that the defect held. A relaxation stops, often at its first step in the second functional, once it is predicted to gain under 4 meV more in the first or 8 meV in the second, and that gain is counted. One that runs out of steps may have up to 50 meV left. The size correction (after Kumagai and Oba) uses a static permittivity of 11.2 to 12.0 by axis.", "H₂ is taken as no richer than at 1000 K and 1 bar, and all else is at 0 K.", "Only its likeliest places were calculated, so a lower one may have been missed. Only the nearest neighbours are listed, so longer bonds may be left out.", "The remaining notes are on the crystal's structure and ground state.", "The gap in r²SCAN is typically 20 to 30% too narrow, by our tests."], "caution": "Some of these results are doubtful; see the notes after them.", "values": {"host_band_gap_eV": 1.73, "stable_charges": [1, -1], "transition_levels": [{"charges": "+1/-1", "above_valence_band_eV": 1.09, "below_conduction_band_eV": 0.64}], "formation_energy_with_fermi_level_at_valence_band_top_eV": {"+1": 0.79, "0": 2.37, "-1": 2.98}, "formation_energy_with_fermi_level_in_mid_gap_eV": 1.66, "growth_for_these_energies": {"favours_the_defect": "most", "chemical_potentials_from_elements_at_0_K_eV": {"H": -0.71}, "in_equilibrium_with": ["H₂ gas at 1000 K and 1 bar"]}}, "structure": {"cell": {"a": 5.378, "c": 19.338}, "sites": [["Zn", "8b", 0.14, 0.3498, 0.1983], ["As", "8b", 0.004, 0.9796, 0.8736], ["As", "8b", 0.1728, 0.6886, 0.4455]], "relaxed_in": "r²SCAN", "starting_structure": "a guess, made by putting other elements into another crystal's structure, and relaxing or resizing it with learned potentials"}, "ground_state": {"method": "r²SCAN", "program": "our DFT code", "energy_above_hull_meV_per_atom": 0, "magnetic_order": "none"}, "notes_on_the_results": {"notes": ["Aligned by the mean electrostatic potential, HSE06's valence-band top lies 0.19 eV below r²SCAN's, and its conduction-band bottom 0.21 eV above r²SCAN's, whose gap is 1.33 eV with the supercell's settings. Unless it is said below, a deep level stays put while those edges move, so its depth changes by that edge's shift.", "The level (+1/−1) takes more than one electron at once (negative U), and there the charge 0 lies 0.49 eV higher.", "At a charge of +1, it has 1 As at 1.54 Å. At a charge of −1, it has 2 Zn at 1.73 to 1.77 Å.", "At a charge of 0 the defect can capture an electron from the conduction-band bottom, which frees 1.13 eV. Its luminescence isn't settled, since with the atoms held the charge of −1 didn't stay on the defect, so these numbers are only for information. The atoms then rearrange, by 11.0 amu^½ Å in mass-weighted distance, and give 0.73 eV to phonons, so the emission peaks at 0.40 eV. An atom moves by 1.5 Å or more, so that distance is too long if a like site lies nearer. By the forces that set off that motion, the phonons' mean energy is 30 meV, and so the Huang–Rhys factor is 24. That makes the band 0.35 eV wide at half its height in the cold, and 0.48 eV at 300 K. The two states' parabolas cross 0.05 eV up, which is the classical barrier to capture without light. Any error in HSE06's gap passes into these energies. This capture is at the level (0/−1), 0.61 eV above the valence-band top and 1.13 eV below the conduction-band bottom. That isn't among the levels above, since the state at a charge of 0 misses being stable by 0.49 eV where it comes nearest. In that state, with one unpaired electron, it has 1 As at 1.50 Å.", "Another form of this crystal is 4 meV per atom lower, so this one may be unstable to a distortion that this supercell can't hold."]}, "run_times": {"this_property": ["Our DFT code, r²SCAN single point (24 atoms, 18 k-points): 18 s on 4 vCPUs (AMD EPYC).", "Our DFT code, HSE06 single point with band energies (24 atoms, 36 k-points, bands at 2 k-points): 3.9 min on 32 vCPUs (AMD EPYC).", "Our DFT code, r²SCAN single point with band energies (24 atoms, 36 k-points, bands at 4 k-points): 36 s on 4 vCPUs (AMD EPYC).", "Our DFT code, r²SCAN DFPT Γ-point phonons, permittivity and Born charges with their ground state (24 atoms, 50 k-points, 144-point k-mesh for the density and further k-points of its own for the field's response): 5.0 min on 16 vCPUs (AMD EPYC).", "pydefect, finite-size charge corrections, 16 runs: 2 to 3 s each on 4 vCPUs (AMD EPYC), summing to 34 s.", "Its runs, timed or not, include those on the perfect crystal, and any on an element, but not those behind its hull of competing phases."]}}